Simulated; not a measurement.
{"fragment": "cyclo[C(CH2CH3)CH2CH2CH2CH]", "formula": "C7H12", "face": "Rh(211)", "about": "Part of a network of reactions for the thermal atomic layer deposition of Rh on itself. The slab was cut from the crystal at rev-vdW-DF2's lattice (a = 3.811 Å), and is 8.4 Å thick, with its lowest 50% of atoms held. It has (111) terraces three atoms wide, between (100) steps. In rev-vdW-DF2's tests of this slab with Cl, CO and an adatom, a finer k-mesh than the energies' moved an energy of adsorption by up to 0.02 eV (1.3%), a wider cell (where the site was the same) by 0.006 eV (0.4%), and more held layers by 0.03 eV (1.7%), where the percentages are of those energies' mean size. The clean slab has no moment in rev-vdW-DF2, but r²SCAN+rVV10 has a magnetic state that is 2 meV an atom lower, which isn't used.", "method": "Plane-wave PAW DFT. rev-vdW-DF2 made the structures and vibrations, from starts that learned potentials proposed, and r²SCAN+rVV10, optB88-vdW and RPBE are single points on those structures. optB88-vdW is close kin to rev-vdW-DF2, so their agreement shows little, and RPBE has no dispersion, so it binds large fragments too weakly. A star marks what is adsorbed. Each fragment is alone in its cell on a clean face, where a film that grows is crowded and rough. Energies are electronic, with no zero-point energy unless they say so. The slab is Rh72, with its lowest 36 atoms held, in a cell of 1.07 nm² by 25 Å, with a dipole correction. Its k-mesh is 2×2 shifted for structures and 3×3 for energies, which are extrapolated from a Gaussian smearing of 0.2 eV. Each energy had a search for lower electronic states. rev-vdW-DF2's also tested for a magnet, and the other methods have spin only where it found one. Free molecules and solids were relaxed in rev-vdW-DF2 too, in cells and meshes of their own, and each method has one cutoff for them and the slab. Atoms count as bonded within 1.22 times the sum of their covalent radii plus 0.1 Å, and hollows of different stacking aren't told apart. Wavenumbers are with the slab held still, so by the reduced mass the stretch of a bond to one of its atoms is too low, by up to about half where that atom is much the lighter.", "search": "The learned potential PET-MAD relaxed 64 starts, which were made by docking it at random sites. It then tried 32 changes to the lowest. Another learned potential relaxed 96 more starts. DFT relaxed 5 of the proposed structures.", "known_errors": ["Against 9 binding energies of H, O and small molecules on Ru, Rh and Ir, derived from measurements, the mean absolute error was 0.33 eV (29% of the mean size) in rev-vdW-DF2, 0.49 (43%) in r²SCAN+rVV10, 0.33 (29%) in optB88-vdW and 0.29 (25%) in RPBE. In rev-vdW-DF2, all of them were too strong. RPBE's error is mostly that of NH₃ and two alkanes, which it binds too weakly or not at all. In rev-vdW-DF2, 7 differences between them of over 0.2 eV (0.61 on average) were 25% off, and 100% had the right sign. So rev-vdW-DF2 missed our pass mark (0.2 eV and 25%, with differences under 50% off and 85% right in sign). Trends between faces are barely tested. No measured case had a halogen, a precursor or a large ligand, or was on Mo or a compound.", "A random 75 early fragments were searched again, about three times as hard and from another seed. In rev-vdW-DF2 that found a state over 0.1 eV lower (3% of a mean formation energy) in 6 of them, by at most 0.8 eV. The larger ones among them had had about 50 to 65 starts on PET-MAD, where later ones have 112."], "adsorption_energy_eV": {"reaction": "cyclo[C(CH2CH3)CH2CH2CH2CH](g) → cyclo[C(CH2CH3)CH2CH2CH2CH]*", "rev-vdW-DF2": -2.04, "r²SCAN+rVV10": -2.39, "optB88-vdW": -2.05, "RPBE": -0.46, "range": "1.93 eV, 111% of their mean size (0.35 eV without RPBE)", "signs": "agree"}, "formation_energy_eV": {"reaction": "7 CH4(g) → cyclo[C(CH2CH3)CH2CH2CH2CH]* + 8 H2(g)", "rev-vdW-DF2": 3.85, "r²SCAN+rVV10": 4.26, "optB88-vdW": 3.83, "RPBE": 6.34, "range": "2.51 eV, 55% of their mean size (0.43 eV without RPBE)", "signs": "agree"}, "desorption": {"about": "Whole, by detailed balance with an ideal gas, assuming that every collision sticks with no barrier, on 15 sites a nm². It may react sooner. The adsorbate's atoms vibrate harmonically on a rigid slab, with imaginary modes and those under 50 cm⁻¹ raised to that, which understates the entropy of what is loosely bound.", "°C": [200, 300, 400], "rev-vdW-DF2_zero_point_change_on_adsorbing_eV": -0.05, "free_energy_of_adsorption_at_10_Pa_eV": {"rev-vdW-DF2": [-0.72, -0.44, -0.17], "r²SCAN+rVV10": [-1.07, -0.8, -0.52], "optB88-vdW": [-0.73, -0.45, -0.18]}, "log10_rate_constant_per_s": {"rev-vdW-DF2": [-3.8, 0.0, 2.6], "r²SCAN+rVV10": [-7.5, -3.1, -0.1], "optB88-vdW": [-3.9, -0.1, 2.5], "range": [3.7, 3.1, 2.7]}, "unbound_at_this_structure_or_too_weakly_bound_for_a_rate_in": ["RPBE"]}, "in_rev-vdW-DF2": {"bonded": "C to 1 Rh; C to 2 Rh; H to 1 Rh", "bonds_to_the_slab_Å": {"C8–Rh(s)": [2.14], "C9–Rh(s)": [2.19, 2.32], "H10–Rh(s)": [1.98]}, "own_bonds_Å": {"C1–C5": 1.52, "C5–C8": 1.51, "C8–C9": 1.45, "C9–H10": 1.14, "C9–C11": 1.52, "C11–C14": 1.54, "C8–C17": 1.52, "C14–C17": 1.54}, "bader_charge_e": -0.09, "bader_charges_e": {"C1": 0.02, "C5": 0.06, "C8": -0.07, "C9": -0.18, "C11": 0.04, "C14": 0.03, "C17": 0.03}, "work_function_eV": {"clean": 5.15, "with_it": 4.39}, "d_band_centre_of_the_bonded_atoms_when_clean_eV": -1.59, "largest_move_of_a_slab_atom_Å": 0.07, "wavenumbers_cm-1": "46 67 72 108 145 154 181 210 229 262 352 405 466 563 612 737 770 828 842 880 908 947 970 997 1014 1041 1052 1070 1106 1166 1186 1190 1226 1244 1267 1287 1297 1345 1349 1391 1403 1408 1416 1427 1429 2515 2797 2859 2871 2891 2899 2901 2911 2937 2968 2995 3013", "poses_and_their_eV_above_it_on_the_structures_mesh": [["C to 1 Rh; C to 2 Rh; H to 1 Rh", 0.0], ["C to 1 Rh; C to 2 Rh; H to 1 Rh", 0.05], ["C to 1 Rh; C to 2 Rh; H to 1 Rh", 0.08], ["C to 1 Rh; C to 2 Rh", 0.13], ["C to 1 Rh (×2); H to 1 Rh", 0.17]], "structure_Å": "C1 0.00 0.00 2.60; H2 0.22 -0.32 1.56; H3 -0.75 -0.70 3.00; H4 0.93 -0.12 3.19; C5 -0.51 1.44 2.64; H6 -0.79 1.69 3.68; H7 -1.44 1.51 2.04; C8 0.47 2.50 2.19; C9 0.04 3.82 1.80; H10 -1.07 4.03 1.95; C11 1.02 4.86 2.31; H12 0.63 5.28 3.26; H13 1.18 5.71 1.62; C14 2.31 4.04 2.55; H15 2.95 4.48 3.33; H16 2.90 4.00 1.62; C17 1.80 2.64 2.92; H18 2.52 1.84 2.66; H19 1.61 2.55 4.01; Rh(s) 0.74 2.66 0.07; Rh(s) -1.36 4.40 0.03"}, "run_times": ["a search for a fragment's poses with the learned potential PET-MAD (91 atoms): 316 s on 16 vCPUs (AMD EPYC).", "relaxations with a learned potential, and not DFT (91 atoms): 31 s on one shared H100.", "rev-vdW-DF2 relaxation of a slab, 6 runs (72 to 91 atoms): 34 to 254 s each on 16 vCPUs (AMD EPYC).", "rev-vdW-DF2 single point on a slab, with a search for lower electronic states, 3 runs (72 to 91 atoms): 25 to 363 s each on 16 vCPUs (AMD EPYC).", "r²SCAN+rVV10 single point on a slab, with a search for lower electronic states, 2 runs (72 to 91 atoms): 122 to 160 s each on 16 vCPUs (AMD EPYC).", "optB88-vdW single point on a slab, with a search for lower electronic states, 2 runs (72 to 91 atoms): 38 to 55 s each on 16 vCPUs (AMD EPYC).", "RPBE single point on a slab, with a search for lower electronic states, 2 runs (72 to 91 atoms): 29 to 50 s each on 16 vCPUs (AMD EPYC).", "rev-vdW-DF2 force constants of an adsorbate by finite differences in the DFT code, 4 runs (91 atoms): 352 to 496 s each on 16 vCPUs (AMD EPYC)."]}